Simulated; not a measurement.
{"formula": "SrTi(PO4)2", "space_group": "C2/m", "property": "surface energy and band edges", "of": {"face": "(0 0 1)", "termination": "half a plane of Sr, with O at 0.68 Å beneath it as cut"}, "method": {"name": "r²SCAN on a slab, with HSE06 for the band edges that are marked so", "program": "dft", "known_error": "In our tests on ten faces, ionisation energies were on average 0.4 eV off in HSE06 and 0.8 in r²SCAN, and up to 1.1 and 1.7 too low (MgO), and seven faces' affinities 0.3 and 0.4 eV off on average, and up to 0.9 and 1.2; the surface energy is untested."}, "notes": ["The cut leaves half of one plane on each side, and a face that ends in a whole plane can have very different values.", "The cut breaks 23.7 Sr–O (2.61 to 3.10 Å) bonds per nm², for the two new faces together.", "The slab is bare and stoichiometric. A learned potential (PET-OMat) chose its cut and starting positions, from which r²SCAN relaxed it, with its middle held. A reconstruction may have been missed.", "The remaining notes are on the crystal's structure and ground state.", "In a wide-gap oxide of Ti, V, Nb, Ta, Mo or W, the gap in r²SCAN is typically 0 to 15% below the measured edge of absorption, by our tests."], "values": {"surface_energy_J_per_m2": 0.8, "ionisation_energy_eV": 4.73, "electron_affinity_eV": 1.69, "ionisation_energy_hse06_eV": 5.55, "electron_affinity_hse06_eV": 1.2, "gap_at_face_eV": 3.04, "tensile_surface_stress_averaged_over_directions_N_per_m": -1.0, "outer_atoms_move_out_from_slab_middle_A": {"Sr": -0.34}}, "structure": {"cell": {"a": 8.115, "b": 5.209, "c": 7.36, "beta": 93.5}, "sites": [["Sr", "2a", 0, 0, 0], ["Ti", "2c", 0, 0, 0.5], ["P", "4i", 0.3653, 0, 0.7183], ["O", "4i", 0.228, 0, 0.5654], ["O", "4i", 0.3053, 0, 0.908], ["O", "8j", 0.0269, 0.2581, 0.308]], "relaxed_in": "r²SCAN", "starting_structure": "a calculated one from the Materials Project", "slab": {"atoms": 72, "thickness_A": 22.0, "surface_cell": {"a": 5.21, "b": 8.11, "gamma": 90.0}}}, "ground_state": {"method": "r²SCAN", "program": "dft", "energy_above_hull_meV_per_atom": 0, "magnetic_order": "none"}, "run_times": {"this_property": ["The learned potential PET-OMat, first guess at the structure, which DFT may not use (12 atoms): 10 s on 4 vCPUs (AMD EPYC).", "The learned potential PET-OMat, screening and relaxations of candidate slabs, 3 runs (at most 128 atoms): from 2.6 min (1 face) to 14 min (13 faces) on 16 vCPUs (AMD EPYC), summing to 21 min.", "r²SCAN relaxation in a fixed cell, 6 runs (cell with vacuum): from 18 s (36 atoms, 12 k-points, 9 steps) to 85 s (72 atoms, 8 k-points, 10 steps) on 16 vCPUs, summing to 3.8 min.", "r²SCAN single point, 6 runs (cell with vacuum): from 13 s (60 atoms, 12 k-points) to 35 s (48 atoms, 8 k-points) on 16 vCPUs, summing to 1.9 min.", "r²SCAN single point, 6 runs: from 6 s (12 atoms, 80 k-points) to 28 s (36 atoms, 12 k-points, cell with vacuum) on 4 vCPUs (AMD EPYC), summing to 86 s.", "r²SCAN single point with band energies, 3 runs (cell with vacuum): from 26 s (60 atoms, 12 k-points, bands at 22 k-points) to 52 s (72 atoms, 12 k-points, bands at 22 k-points) on 16 vCPUs, summing to 2.2 min.", "r²SCAN single point with band energies, 2 runs (12 atoms, bands at 1 k-point): 4 s (48 k-points) and 5 s (36 k-points) on 4 vCPUs (AMD EPYC).", "HSE06 single point with band energies (12 atoms, 36 k-points, bands at 3 k-points): 10 s on 16 vCPUs (Intel Xeon).", "HSE06 single point, 3 runs (6 k-points, cell with vacuum): from 28 s to 94 s (both of those: 48 atoms) on 16 vCPUs, summing to 3.3 min.", "Together these used 8.8 vCPU-hours.", "These runs were for 3 cuts of its faces together."]}}